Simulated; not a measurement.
{"formula": "PdGeTeS2", "space_group": "C2/m", "property": "band gap", "method": {"name": "HSE06, without phonons or spin–orbit coupling, but for the values that name the coupling", "program": "dft", "known_error": "In our tests on nine compounds of Pd, Pt or Ir without moments, none an oxide, fluoride or chloride, HSE06 missed the measured gap by 0.3 eV on average, either way."}, "notes": ["The change that spin–orbit coupling makes to the gap is from HSE06 made self-consistent with it.", "Coordinates of k are in the reciprocal axes of the conventional cell."], "values": {"band_gap_eV": 1.7, "gap_type": "direct", "valence_top_at": "zone-boundary point k = (0, 0, 0.5)", "conduction_bottom_at": "zone-boundary point k = (0, 0, 0.5)", "least_direct_gap_eV": 1.7, "band_gap_with_spin_orbit_eV": 1.64, "least_direct_gap_with_spin_orbit_eV": 1.64}, "structure": {"cell": {"a": 14.721, "b": 3.57, "c": 9.661, "beta": 107.32}, "sites": [["Pd", "4i", 0.1213, 0, 0.4937], ["Ge", "4i", 0.412, 0, 0.1873], ["Te", "4i", 0.4032, 0, 0.7055], ["S", "4i", 0.131, 0, 0.9622], ["S", "4i", 0.3252, 0, 0.3391]], "relaxed_in": "r²SCAN+rVV10", "starting_structure": "a calculated one from the Open Quantum Materials Database"}, "ground_state": {"method": "r²SCAN+rVV10", "program": "dft", "energy_above_hull_meV_per_atom": 79, "band_gap_eV": 1.12, "band_gap_with_spin_orbit_eV": 1.08, "magnetic_order": "none"}, "run_times": {"this_property": ["HSE06 single point with band energies, 2 runs (10 atoms): 20 s (25 k-points, bands at 2 k-points) and 27 s (60 k-points, bands at 5 k-points) on 16 vCPUs (AMD EPYC).", "HSE06+SOC single point with band energies (10 atoms, 25 k-points, bands at 2 k-points): 90 s on 16 vCPUs (AMD EPYC).", "Together these used 37 vCPU-minutes."]}}